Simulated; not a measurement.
{"formula": "Ti2Sn3", "space_group": "Cmce", "property": "plasma frequency and Fermi velocity", "method": {"name": "r²SCAN", "program": "The DFT code and BoltzTraP2 26.3.1", "known_error": "In our tests on 28 metals, its plasma frequencies missed the measured ones by 13% in the median and were mostly too high, most of all in the magnets Fe and FeSn, at 1.7 and 2.6 times the measured."}, "notes": ["BoltzTraP2 interpolated the bands from 622 irreducible k-points. The sums over the Fermi surface are at 300 K, without spin–orbit coupling. The plasma frequency is Drude's, unscreened. All electrons are taken to have one mean free path λ, which isn't calculated. Correlations that make electrons heavier are left out."], "values": {"plasma_frequency_eV": 2.22, "rms_fermi_velocity_1e5_m_per_s": 3.13, "resistivity_times_mean_free_path_1e-16_ohm_m2": 34.7, "lowest_plasma_frequency_eV": 1.72, "highest_plasma_frequency_eV": 2.68, "resistivity_times_mean_free_path_along_best_axis_1e-16_ohm_m2": 25.2, "resistivity_times_mean_free_path_along_worst_axis_1e-16_ohm_m2": 56.6}, "structure": {"cell": {"a": 5.967, "b": 19.99, "c": 7.022}, "sites": [["Ti", "8e", 0.25, 0.1631, 0.25], ["Ti", "8f", 0, 0.0807, 0.5472], ["Sn", "8e", 0.25, 0.0202, 0.25], ["Sn", "8f", 0, 0.1213, 0.9263], ["Sn", "8f", 0, 0.2244, 0.5713]], "relaxed_in": "r²SCAN", "starting_structure": "a measured one from the Crystallography Open Database"}, "ground_state": {"method": "r²SCAN", "program": "dft", "energy_above_hull_meV_per_atom": 0, "magnetic_order": "none"}, "notes_on_the_results": {"notes": ["The plasma frequency is 2.68 eV along c, 2.16 along a and 1.72 along b, with a root mean square of 2.22.", "The resistivity times λ is 25.2 × 10⁻¹⁶ Ω m² along c, 34.4 along a and 56.6 along b, with a harmonic mean of 34.7."]}, "run_times": {"this_property": ["r²SCAN single point with band energies, 7 runs (20 atoms, 144 k-points): from 21 s (bands at 42 k-points) to 2.3 min (bands at 622 k-points) on 16 vCPUs, summing to 8.5 min.", "BoltzTraP2, band interpolation and Boltzmann transport, 4 runs (20 atoms, 9 bands): from 2 s (42 irreducible k-points) to 4 s (622 irreducible k-points) on 4 vCPUs (Intel Xeon), summing to 10 s.", "Together these used 2.3 vCPU-hours."]}}